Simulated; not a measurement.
{"formula": "MgZnSe2", "space_group": "Pmn2_1", "property": "point defect", "of": {"defect": "N on Se's site", "site": ["Se", "2a", 0, 0.0958, 0.6168]}, "method": {"name": "r²SCAN+rVV10 supercell at one k-point, searched from several starting structures in PBEsol, corrected for its size, and set against HSE06's band edges", "program": "VASP 6.6.1, with our DFT code for the band edges and the permittivity, and pydefect 0.10.1 for the correction", "known_error": "Twenty-four acceptors' levels were 0.26 eV from measured ones on average, and mostly too deep; formation energies were 0.5 eV off for Schottky and Frenkel pairs, nearly all in halides, and a like calculation of neutral oxygen vacancies was 0.8 eV off."}, "notes": ["Charges from +3 to −1 were calculated, in a supercell of 48 atoms whose images lie 9.8 Å apart. There, at one mean-value k-point, away from Γ, VASP relaxed 18 defect structures with PBEsol, and then, with r²SCAN+rVV10, the best at each charge that the defect held. A relaxation stops, often at its first step in the second functional, once it is predicted to gain under 4 meV more in the first or 8 meV in the second, and that gain is counted. One that runs out of steps may have up to 50 meV left. The size correction (after Kumagai and Oba) uses a static permittivity of 7.6 to 8.2 by axis. Of two sites it is on the one that is lowest at a charge of −1, by 0.43 eV in PBEsol. Its other charges were started only there, and on another site its levels may differ.", "Only the nearest neighbours are listed, so longer bonds may be left out.", "The remaining notes are on the crystal's structure and ground state.", "The gap in r²SCAN+rVV10 is typically 20 to 30% too narrow, by our tests."], "caution": "Some of these results are doubtful; see the notes after them.", "structure": {"cell": {"a": 4.079, "b": 7.131, "c": 6.657}, "sites": [["Mg", "2a", 0, 0.0864, 0], ["Zn", "2a", 0, 0.4209, 0.499], ["Se", "2a", 0, 0.0958, 0.6168], ["Se", "2a", 0, 0.4262, 0.129]], "relaxed_in": "r²SCAN+rVV10", "starting_structure": "a calculated one from the Alexandria database"}, "values": {"stable_charges": null, "transition_levels": null, "formation_energy_with_fermi_level_at_valence_band_top_eV": null, "formation_energy_with_fermi_level_in_mid_gap_eV": null}, "ground_state": {"method": "r²SCAN+rVV10", "program": "our DFT code", "energy_above_hull_meV_per_atom": 27, "magnetic_order": "none"}, "notes_on_the_results": {"notes": ["The band edges are HSE06's, by our DFT code, 3.0 eV apart. Aligned by the mean electrostatic potential, HSE06's valence-band top lies 0.34 eV below r²SCAN+rVV10's, and its conduction-band bottom 0.17 eV above r²SCAN+rVV10's, whose gap is 2.50 eV with the supercell's settings. Unless it is said below, a deep level stays put while those edges move, so its depth changes by that edge's shift.", "The defect's levels aren't settled, since at a charge of +3 the whole cell rearranged. Started from the same rearrangement, the perfect supercell gains nothing that matters in PBEsol, so the rearrangement is the defect's own, and reaches too far for this cell.", "The study goes on without counting those runs of the defect, so none of the numbers below is settled. As the Fermi level rises through the gap, the defect's charge goes from 0 to −1. (0/−1) lies 0.53 eV above the valence-band top and 2.48 eV below the conduction-band bottom: its hole traps itself on a single N (one with 3 Mg and 1 Zn neighbours). That comes from the closed shell's own orbital, counted from the band edge, which avoids the self-interaction that spreads such a carrier. This level moves with that edge, so HSE06's shift is no part of its depth. In our tests a carrier that spreads this far over its neighbours came out 0.2 to 0.3 eV too deep in a cell of the usual size.", "At a charge of −1, it has 1 Zn at 1.95 Å and 3 Mg at 2.02 Å, where Se had 1 Zn at 2.45 Å and 3 Mg at 2.54 Å. At a charge of 0 the defect has the trapped hole. 53% of its orbital is on one N. The N's bond to Zn, of 1.95 Å, lengthens by 0.04 Å, and its 3 bonds to Mg, of 2.02 Å, lengthen by between 0.07 and 0.13 Å.", "Formation energy, not settled: 1.43 eV with the Fermi level in mid-gap (2.40 eV at the valence-band top and −0.08 eV at the conduction-band bottom), under the conditions of growth that favour the defect most, with chemical potentials, counted from the elements at 0 K, of −1.03 eV for N and −1.66 eV for Se, in equilibrium with N₂ gas at 1000 K and 1 bar, elemental Zn and solid ZnSe from the Materials Project. Where the energy is below zero, the defect would form until it had moved the Fermi level. These energies put the crystal 27 meV per atom above its competing phases of other formulas, which is within the functional's error, so it is taken as level with them, which narrows the chemical potentials' range or fixes them.", "At a charge of 0 the defect can capture an electron from the conduction-band bottom, which frees 2.48 eV. Its luminescence isn't settled, since its levels aren't, so these numbers are only for information. The atoms then move, by 2.3 amu^½ Å in mass-weighted distance, and give 0.41 eV to phonons, so the emission peaks at 2.07 eV. Of that relaxation, 0.12 eV is the correction for the cell's size, mostly for the ions' polarisation beyond it. The motion and its forces are only those within the cell. By the forces that set off that motion, the phonons' mean energy is 39 meV, and so the Huang–Rhys factor is 11. That makes the band 0.30 eV wide at half its height in the cold, and 0.37 eV at 300 K. The two states' parabolas cross 2.6 eV up, which is the classical barrier to capture without light. Any error in HSE06's gap passes into these energies.", "At a charge of +3 at least one starting structure didn't settle, or rearranged the whole cell, and is left out.", "These further numbers aren't settled. A state at a charge of +3 isn't counted, since the whole cell rearranged. If it is counted, then by r²SCAN+rVV10's own states, at +3, +2, +1, 0 and −1, without the trapped one, the uncounted state at a charge of +3 misses being stable by 0.22 eV.", "Another form of this crystal is 3 meV per atom lower, so this one may be unstable to a distortion that this supercell can't hold."]}, "run_times": {"this_property": ["Our DFT code, r²SCAN single point, 2 runs (8 atoms): 9 s (54 k-points) and 15 s (192 k-points) on 4 vCPUs (AMD EPYC).", "Our DFT code, r²SCAN single point with band energies, 3 runs (8 atoms): from 8 s (54 k-points, bands at 4 k-points) to 15 s (108 k-points, bands at 4 k-points) on 4 vCPUs (AMD EPYC), summing to 37 s.", "Our DFT code, HSE06 single point (8 atoms, 54 k-points): 28 s on 16 vCPUs (AMD EPYC).", "Our DFT code, r²SCAN DFPT Γ-point phonons, permittivity and Born charges with their ground state (8 atoms, 90 k-points, further k-points of its own for the field's response): 63 s on 16 vCPUs (AMD EPYC).", "pydefect, finite-size charge corrections, 29 runs: 2 to 4 s each on 4 vCPUs (AMD EPYC), summing to 64 s.", "Its runs, timed or not, include those on the perfect crystal, and any on an element, but not those behind its hull of competing phases."]}}